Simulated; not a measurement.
{"formula": "Ca5Pd2In", "space_group": "I4/mcm", "property": "surface energy and work function", "of": {"face": "(1 1 0)", "terminations": ["Pd, with 2 Ca at 0.51 Å beneath it as cut", "Ca4Pd2, with Pd at 1.38 Å beneath it as cut"]}, "method": {"name": "r²SCAN on a slab", "program": "dft", "known_error": "In our r²SCAN tests, work functions were 0.2 eV too low on average and up to 0.7 (37 faces of 16 crystals), and five elements' mean surface energies within 21% of measurement; compounds' are untested."}, "notes": ["The surface stress is rough: in our test on one face of a metal, it went from 0.8 to 1.9 N/m with the mesh and the thickness.", "The cut breaks 12.4 Ca–Pd (3.06 to 3.13 Å), 7.4 Ca–Ca (3.54 to 3.79 Å), 4.9 Ca–In (3.37 Å) and 1.2 Pd–Pd (2.77 Å) bonds per nm², for the two new faces together.", "The slab's two sides differ, so its energy and stress are their means, and any pair of numbers is in the order of the terminations.", "The slab is bare and stoichiometric. A learned potential (PET-OMat) chose its cut and starting positions, from which r²SCAN relaxed it, with its middle held. A reconstruction may have been missed, and no other thickness was tried."], "structure": {"cell": {"a": 7.904, "c": 14.469}, "sites": [["Ca", "4c", 0, 0, 0], ["Ca", "16l", 0.1694, 0.6694, 0.1363], ["Pd", "8h", 0.3762, 0.8762, 0], ["In", "4a", 0, 0, 0.25]], "relaxed_in": "r²SCAN", "starting_structure": "a calculated one from the Alexandria database", "slab": {"atoms": 32, "thickness_A": 11.2, "surface_cell": {"a": 9.14, "b": 9.14, "gamma": 104.6}}}, "values": {"mean_surface_energy_J_per_m2": 0.84, "work_function_eV": [3.23, 2.96], "mean_tensile_surface_stress_averaged_over_directions_N_per_m": 0.0, "outer_atoms_move_out_from_slab_middle_A": [{"Pd": -0.4}, {"Ca": -0.07, "Pd": -0.21}]}, "ground_state": {"method": "r²SCAN", "program": "dft", "energy_above_hull_meV_per_atom": 0, "magnetic_order": "none"}, "notes_on_the_results": {"notes": ["Another cut of this face gives 0.82 J/m², as the mean of its two sides.", "Another cut of this face gives 0.82 J/m²."]}, "run_times": {"this_property": ["The learned potential PET-OMat, first guess at the structure, which DFT may not use (16 atoms): 10 s on 4 vCPUs (AMD EPYC).", "The learned potential PET-OMat, screening and relaxations of candidate slabs, 3 runs (at most 112 atoms): from 71 s (1 face) to 3.7 min (13 faces) on 16 vCPUs (AMD EPYC), summing to 6.1 min.", "r²SCAN relaxation in a fixed cell, 7 runs (cell with vacuum): from 36 s (32 atoms, 16 k-points, 5 steps) to 1.7 min (64 atoms, 12 k-points, 4 steps) on 16 vCPUs, summing to 6.9 min.", "r²SCAN single point, 11 runs: from 32 s (32 atoms, 49 k-points, cell with vacuum) to 2.5 min (32 atoms, 240 k-points) on 16 vCPUs, summing to 13 min.", "Together these used 6.9 vCPU-hours.", "These runs were for 7 cuts of its faces together."]}}